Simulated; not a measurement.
{"formula": "CaIrF5", "space_group": "C2/c", "property": "relaxed structure and formation energy", "method": {"name": "r²SCAN", "program": "our DFT code", "known_error": "On oxides and halides in our tests, it missed measured formation enthalpies by 0.07 eV per atom and volumes by 1% on average. Its competing phases and elements may have used any of our builds. Put on one zero, their energies agreed within 0.13 meV per atom in nine of ten, but about one magnetic run in fifty ended in another state."}, "notes": ["A learned potential took the relaxation's first steps, and DFT finished it. No distortion of lower symmetry was looked for, except any that an order of spins or orbitals brings, so the crystal may be unstable against one.", "The values with spin–orbit coupling rest on a further run, with no atom moved. All the others leave it out. In our tests on six compounds, our DFT code and VASP differed by 0.01 eV per atom on average in the coupling's effect on the formation energy.", "The hull is built from a list of measured and predicted phases of these elements, in the same method. Most of those were relaxed by a learned potential and then loosely by DFT, which in a few left the potential's cell as it was.", "In our tests the cohesive energies of 22 transition metals missed by 0.4 eV per atom on average, and a compound carries its elements' errors in proportion.", "A label such as F1 counts that element's sites, in the structure's order.", "The formation energy is relative to fcc Ca, fcc Ir and F₂ molecules.", "In our tests on compounds of Rh, Ir, Pd, Pt or Au with oxygen or a halogen, the gap in r²SCAN was typically 30 to 50% narrower than HSE06's, which may itself be too wide.", "With spin–orbit coupling a gap in r²SCAN is usually too narrow, so it needn't be nearer the real one than the gap without."], "structure": {"cell": {"a": 9.143, "b": 6.671, "c": 7.604, "beta": 114.36}, "sites": [["Ca", "4e", 0, 0.4636, 0.25], ["Ir", "4a", 0, 0, 0], ["F", "4e", 0, 0.1018, 0.25], ["F", "8f", 0.01, 0.2995, 0.9721], ["F", "8f", 0.2378, 0.0259, 0.6238]], "relaxed_in": "r²SCAN", "before_relaxation": {"source": "a calculated one from the Alexandria database", "space_group": "C2/c", "cell": {"a": 9.24, "b": 6.757, "c": 7.707, "beta": 114.46}, "sites": [["Ca", "4e", 0, 0.4655, 0.25], ["Ir", "4a", 0, 0, 0], ["F", "4e", 0, 0.0987, 0.25], ["F", "8f", 0.0093, 0.2994, 0.9725], ["F", "8f", 0.2384, 0.0243, 0.6238]]}}, "values": {"formation_energy_eV_per_atom": -2.663, "energy_above_hull_meV_per_atom": 57, "cohesive_energy_eV_per_atom": 4.61, "band_gap_eV": 1.52, "gap_is_direct": true, "least_direct_gap_eV": 1.52, "density_g_per_cm3": 5.15, "volume_Å3_per_atom": 15.09, "magnetic_order": "none", "formation_energy_with_spin_orbit_eV_per_atom": -2.681, "band_gap_with_spin_orbit_eV": 1.41, "least_direct_gap_with_spin_orbit_eV": 1.41, "dimensions_of_bonding": 3, "is_polar": false, "nearest_neighbours_Å": {"Ir–F": 1.99, "Ca–F": 2.19}, "neighbours": {"Ca": "7 F (2 at 2.19, 2 at 2.29 and 3 at 2.41 Å) [distorted CaF₇ pentagonal bipyramid]", "Ir": "6 F (2 at 1.99 and 4 at 2.02 Å) [IrF₆ octahedron, angles 77 to 103°]", "F1": "2 Ir at 2.02 Å (141° apart) and 1 Ca at 2.41 Å", "F2": "1 Ir at 2.02 Å and 2 Ca at 2.29 and 2.41 Å", "F3": "1 Ir at 1.99 Å and 1 Ca at 2.19 Å"}, "shortest_distances_of_other_pairs_Å": {"Ca–Ir": 3.63, "Ir–Ir": 3.8, "Ca–Ca": 3.83}, "lowest_mixture_of_other_formulas": [{"formula": "CaIrF6", "space_group": "R-3", "share_of_atoms": 0.857, "formation_energy_eV_per_atom": -2.643, "structure_is_by_analogy": true}, {"formula": "CaF2", "space_group": "Fm-3m", "share_of_atoms": 0.107, "formation_energy_eV_per_atom": -4.245, "structure_is_from": "the Materials Project"}, {"formula": "Ir", "share_of_atoms": 0.036}], "energy_above_that_mixture_meV_per_atom": 57}, "notes_on_the_results": {"notes": ["Through its 7 F, Ca shares edges with 2 Ca and 2 Ir, and corners with 4 Ir. Through its 6 F, Ir shares edges with 2 Ca, and corners with 4 Ca and 2 Ir (Ir–F–Ir 141°).", "Another structure of this formula, one built by analogy in space group P2_1/c, lies 1 meV per atom above the crystal, which counts as a tie, and its volume is about 3% smaller.", "The relaxed crystal is itself among the listed phases, one built by analogy.", "No moments survive from a start with parallel spins.", "The band gap is direct, at the zone-boundary point k = (1, 0, 0). Here k is in the reciprocal axes of the conventional cell."]}, "run_times": {"relaxation_and_ground_state": ["The learned potential PET-MAD, first guess at the structure, which DFT may not use (14 atoms): 15 s on 4 vCPUs (AMD EPYC).", "Our DFT code, r²SCAN single point, 3 runs (14 atoms): from 8 s (32 k-points) to 17 s (192 k-points) on 4 vCPUs (AMD EPYC), summing to 41 s.", "Our DFT code, r²SCAN relaxation (14 atoms, 48 k-points, 4 steps): 5 s on 16 vCPUs (AMD EPYC).", "Our DFT code, r²SCAN single point with band energies (14 atoms, 48 k-points, bands at 100 k-points): 10 s on 16 vCPUs (AMD EPYC).", "Our DFT code, r²SCAN single point with band energies (14 atoms, 48 k-points, bands at 21 k-points): 10 s on 4 vCPUs (AMD EPYC).", "Our DFT code, r²SCAN+SOC single point with band energies, 2 runs (14 atoms, 32 k-points): 8 s (bands at 9 k-points) and 11 s (with a search for the band edges over many further k-points) on 16 vCPUs (AMD EPYC).", "Together these used 13 vCPU-minutes."]}}